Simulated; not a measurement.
{"formula": "NbN", "space_group": "Fm-3m", "property": "barrier to an atom's migration", "of": {"atom": "N", "mechanism": "vacancy", "path": "the easiest"}, "method": {"name": "a search for hops in the learned potential PET-MAD, which gave no path to be calculated in r²SCAN", "program": "UPET 0.3.1 and ASE 3.30", "known_error": "Nonmetals' vacancies in metals weren't tested against measurements, but plain r²SCAN missed 15 measured barriers of other vacancies by 0.12 eV on average."}, "notes": ["Within one search, any second potential only recalculates the energies, with no atom moved, and its figures aren't given here.", "The remaining notes are on the crystal's structure and ground state.", "A real form can lie above another if it is made at high pressure or temperature. DFT can also misrank two forms, as r²SCAN puts rutile above anatase, and hcp Co above bcc."], "caution": "The crystal's structure or ground state is in some doubt; see the notes after the results.", "values": {"barrier_eV": null}, "structure": {"cell": {"a": 4.411}, "sites": [["Nb", "4a", 0, 0, 0], ["N", "4b", 0.5, 0.5, 0.5]], "relaxed_in": "r²SCAN", "starting_structure": "a measured one from the Crystallography Open Database"}, "ground_state": {"method": "r²SCAN", "program": "dft", "energy_above_hull_meV_per_atom": 231, "magnetic_order": "none"}, "notes_on_the_results": {"notes": ["No barrier is given, since the perfect crystal is unstable in the learned potential PET-MAD: relaxed from small random shifts, its atoms end up to 0.2 Å from their sites, and its energy falls by 46 meV per atom, which is too far for the search to follow hops between those sites. That rests on structures that the potential relaxed and DFT didn't.", "The remaining notes are on the crystal's structure and ground state.", "The crystal lies 231 meV per atom above another structure of this formula, one built by analogy with a form of TaN, in space group P-62m.", "Another structure of this formula, one from the Materials Project in space group P-6m2, lies 225 meV per atom below the crystal."]}, "run_times": {"this_property": ["The learned potential PET-MAD, relaxations and nudged elastic bands for a vacancy's hops, unfinished (53 atoms): 20 s on 16 vCPUs (Intel Xeon)."]}}